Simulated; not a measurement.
{"formula": "BiTaO4", "space_group": "Pnna", "property": "relaxed structure and ground state", "method": {"name": "r²SCAN", "program": "ABINIT 10.8.3", "in_general": "The crystal is relaxed with density functional theory in ABINIT, a plane-wave PAW code, using r²SCAN, a meta-GGA functional, with spin. DFT starts from a learned potential's guess (PET-MAD or PET-OMat) where that lies near the starting structure, and from the starting structure too where the guess goes far. A few collinear magnetic orders are tried wherever a moment survives, and the relaxation keeps the starting symmetry unless such an order lowers it. All this is at 0 K, for perfectly ordered crystals, without zero-point energy, spin–orbit coupling, a Hubbard U or long-range dispersion forces. ABINIT's PAW files are the JTH set, which was made with PBE.", "caveats": ["Spin–orbit coupling, which is left out, may narrow this gap. In our tests on 266 insulators with bismuth, pooled over methods from PBE and r²SCAN to hybrids and G₀W₀, it took 0.45 eV off the gap in the median, and up to 1.7.", "With this program's PAW files, the formation energies of some oxides, nitrides and fluorides lay 0.04 to 0.07 eV per atom from another program's in tests."]}, "values": {"volume_Å3_per_atom": 13.88, "density_g_per_cm3": 9.05, "formation_energy_eV_per_atom": -2.421, "band_gap_eV": 3.51, "least_direct_gap_eV": 3.54, "magnetic_order": "none"}, "structure": {"cell": {"a": 5.659, "b": 11.803, "c": 4.985}, "sites": [["Bi", "4c", 0.25, 0, 0.2211], ["Ta", "4d", 0.6356, 0.25, 0.25], ["O", "8e", 0.0857, 0.0977, 0.9121], ["O", "8e", 0.1429, 0.696, 0.0059]], "relaxed_in": "r²SCAN", "starting_structure": "a measured one from the Crystallography Open Database", "before_relaxation": {"space_group": "Pnna", "cell": {"a": 5.638, "b": 11.773, "c": 4.961}, "sites": [["Bi", "4c", 0.25, 0, 0.2208], ["Ta", "4d", 0.6371, 0.25, 0.25], ["O", "8e", 0.081, 0.093, 0.906], ["O", "8e", 0.136, 0.697, 0.037]]}}, "measured": ["Measured at an unlisted temperature: a = 5.638 Å, b = 11.773 Å and c = 4.961 Å (Lee et al., Journal of Solid State Chemistry 174, 310, 2003; COD 1532721). The relaxed volume is 1.1% larger. In the measured cell, the relaxed fractional coordinates put every atom within 0.16 Å of its measured place."], "notes_on_the_results": {"notes": ["Relaxed BiTaO₄: space group Pnna, 24 atoms in the primitive cell, 13.88 Å³ per atom, 9.05 g/cm³", "Neighbours: Bi has 6 O (2 at 2.14, 2 at 2.32 and 2 at 2.75 Å). Ta has 6 O (2 at 1.90, 2 at 1.99 and 2 at 2.09 Å) [TaO₆ octahedron, uneven bonds, angles 82 to 97°]. O1 has 1 Ta at 1.99 Å and 2 Bi at 2.14 and 2.32 Å. O2 has 2 Ta at 1.90 and 2.09 Å (142° apart) and 1 Bi at 2.75 Å. The shortest Bi–Bi distance is 3.59 Å, Bi–Ta 3.67 Å and Ta–Ta 3.77 Å.", "DFT ends in this structure both from the starting structure and from a learned potential's guess.", "Formation energy: −2.421 eV per atom, from rhombohedral Bi (space group R-3m), bcc Ta (space group Im-3m) and O₂ molecules.", "Magnetism: no moments survive from a start with parallel spins.", "Band gap (r²SCAN): 3.51 eV, indirect, from Γ to a point near k = (0.19, 0, 0). At their nearest, the two edges' k-points lie 0.21 Å⁻¹ apart. The least direct gap is 3.54 eV, at Γ. Spin–orbit coupling, which is left out, may narrow this gap. In our tests on 266 insulators with bismuth, pooled over methods from PBE and r²SCAN to hybrids and G₀W₀, it took 0.45 eV off the gap in the median, and up to 1.7. Here k is in the reciprocal axes of the conventional cell."]}, "run_times": {"this_calculation": ["ABINIT, r²SCAN single point, 3 runs (24 atoms): from 7.4 min (60 k-points) to 9.9 min (18 k-points, spin-polarised, light settings) on 16 vCPUs (AMD EPYC), summing to 27 min.", "The learned potential PET-OMat, finite-difference Hessian to precondition DFT's relaxation, 2 runs (24 atoms): 11 s each on 4 vCPUs (AMD EPYC).", "ABINIT, r²SCAN relaxation, 2 runs (24 atoms): 17 min (18 k-points, 3 steps) and 21 min (12 k-points, 7 steps) on 16 vCPUs (AMD EPYC).", "ABINIT, r²SCAN single point with band energies (24 atoms, 24 k-points, bands at 81 k-points): 13 min on 16 vCPUs (AMD EPYC).", "Together these used 21 vCPU-hours."]}}